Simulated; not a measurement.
{"series": "CH3CH(CH3)OH* → CH3CH(CH2)OH* + H* on Ir(111)", "what_changes": "the layer that covers the face", "about": "These values are gathered from the members' own records, and the series may have further members that aren't given here. A pair of members is compared in the methods that have both. The methods disagree on it if two put it in opposite orders, each by more than any stated margin, and it's otherwise too close to tell if one is within that margin. Signs are counted likewise. A percentage is null where the mean size is within the margin. Agreement between methods doesn't show that they're right.", "quantities": [{"quantity": "the top above the free molecule, in eV", "methods_and_checks": ["Plane-wave PAW DFT. rev-vdW-DF2 made the structures and vibrations, from starts that learned potentials proposed, and r²SCAN+rVV10, optB88-vdW and RPBE are single points on those structures. optB88-vdW is close kin to rev-vdW-DF2, so their agreement shows little. RPBE has no dispersion, so it binds large fragments too weakly, to the slab and to each other. A star marks what is adsorbed. Energies are electronic, with no zero-point energy unless they say so. PET-MAD ran with D3 dispersion. A covered cell keeps its whole layer, and no barrier to getting through that is counted. Against 15 barriers of small molecules on Ru, Rh, Ir and NiAl, derived from measurements (three are those of functionals that match molecular beams, one of them RPBE), the mean absolute error was 0.41 eV (46% of the mean size) in rev-vdW-DF2, 0.50 (55%) in r²SCAN+rVV10, 0.35 (39%) in optB88-vdW and 0.16 (18%) in RPBE. On average rev-vdW-DF2 put the 7 from the gas 0.56 eV (77%) too low, the 5 splittings on the surface 0.29 eV (31%) too low and the 3 recombinations 0.28 eV (22%) too high. In rev-vdW-DF2, 29 differences between them of over 0.2 eV (0.87 on average) were 58% off, and 86% had the right sign. So rev-vdW-DF2 missed our pass mark (0.2 eV and 25%, with differences under 50% off and 85% right in sign). RPBE met it. Trends between faces are barely tested. No measured case had a halogen, a precursor or a large ligand, or was on Mo or a silicide. That check is of clean faces. Among spectators only two values were checked, water's binding among O on Ru and CO's barrier to burning among O on Rh (with 0.44 of a layer, against the measured 0.5), and the mean absolute error was 0.18 eV (20% of the mean size) in rev-vdW-DF2, 0.33 (37%) in r²SCAN+rVV10, 0.18 (21%) in optB88-vdW and 0.27 (30%) in RPBE. These are too few for a pass."], "members": [{"member": "none", "rev-vdW-DF2": -0.2, "r²SCAN+rVV10": -0.5, "optB88-vdW": -0.13, "RPBE": 0.95}, {"member": "(Cp)*, 3 in the cell, or 1.9 a nm² (Cp is cyclopentadienyl, C5H5)", "note": "Its own record lists doubts. ", "rev-vdW-DF2": 0.11, "r²SCAN+rVV10": -0.14, "optB88-vdW": 0.11, "RPBE": 1.52}, {"member": "(EtCp)*, 3 in the cell, or 1.9 a nm² (EtCp is ethylcyclopentadienyl, C7H9)", "note": "Its own record lists doubts.", "rev-vdW-DF2": 0.15, "r²SCAN+rVV10": -0.08, "optB88-vdW": 0.12, "RPBE": 1.47}, {"member": "(MeCp)*, 3 in the cell, or 1.9 a nm² (MeCp is methylcyclopentadienyl, C6H7)", "note": "Its own record lists doubts.", "rev-vdW-DF2": 0.14, "r²SCAN+rVV10": -0.12, "optB88-vdW": 0.12, "RPBE": 1.63}, {"member": "hfac*, 3 in the cell, or 1.9 a nm² (hfac is hexafluoroacetylacetonate, C5HO2F6)", "note": "Its own record lists doubts.", "rev-vdW-DF2": -0.36, "r²SCAN+rVV10": -0.79, "optB88-vdW": -0.39, "RPBE": 1.51}, {"member": "Me-amd*, 4 in the cell, or 2.5 a nm² (Me-amd is N,N'-dimethylacetamidinate, C4H9N2)", "note": "Its own record lists doubts.", "rev-vdW-DF2": 0.26, "r²SCAN+rVV10": 0.09, "optB88-vdW": 0.22, "RPBE": 1.67}, {"member": "CH2CHCH2*, 3 in the cell, or 2.9 a nm²", "note": "Its own record lists doubts. ", "rev-vdW-DF2": 0.27, "r²SCAN+rVV10": 0.07, "optB88-vdW": 0.39, "RPBE": 2.08}, {"member": "PF3*, 3 in the cell, or 2.9 a nm²", "note": "Its own record lists doubts.", "rev-vdW-DF2": -0.24, "r²SCAN+rVV10": -0.52, "optB88-vdW": -0.25, "RPBE": 1.17}, {"member": "acac*, 5 in the cell, or 3.1 a nm² (acac is acetylacetonate, C5H7O2)", "note": "Its own record lists doubts. ", "r²SCAN+rVV10": 0.58, "optB88-vdW": 0.92, "RPBE": 2.84}, {"member": "CO*, 8 in the cell, or 7.8 a nm²", "note": "Its own record lists doubts. ", "rev-vdW-DF2": 0.52, "r²SCAN+rVV10": 0.15, "optB88-vdW": 0.54, "RPBE": 2.37}, {"member": "Cl*, 8 in the cell, or 7.8 a nm²", "note": "Its own record lists doubts. ", "rev-vdW-DF2": 0.5, "r²SCAN+rVV10": 0.31, "optB88-vdW": 0.48, "RPBE": 2.25}, {"member": "F*, 12 in the cell, or 11.6 a nm²", "note": "Its own record lists doubts.", "rev-vdW-DF2": -1.81, "r²SCAN+rVV10": -2.26, "optB88-vdW": -1.82, "RPBE": -0.14}]}]}